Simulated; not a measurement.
{"formula": "GeSb2Te4", "space_group": "R3m", "property": "point defect", "of": {"defect": "F on Te's site", "site": ["Te", "3a", 0, 0, 0.1081]}, "method": {"name": "r²SCAN+rVV10 supercell at one k-point, searched from several starting structures in PBEsol, corrected for its size, and set against HSE06's band edges", "program": "VASP 6.6.1, with our DFT code for the band edges and the permittivity, and pydefect 0.10.1 for the correction", "known_error": "Twenty donors' levels were 0.15 eV from measured ones on average, but the seven deeper than 0.1 eV were 0.4 off and the worst 1.4; formation energies were 0.5 eV off for Schottky and Frenkel pairs, nearly all in halides, and a like calculation of neutral oxygen vacancies was 0.8 eV off."}, "notes": ["F₂ is taken as no richer than at 1000 K and 1 bar, and all else is at 0 K.", "Only the nearest neighbours are listed, so longer bonds may be left out.", "The remaining notes are on the crystal's structure and ground state.", "Without spin–orbit coupling, a narrow gap in r²SCAN+rVV10 of a compound of Sb, Te, Hg or Tl can be too wide as well as too narrow.", "With spin–orbit coupling a gap in r²SCAN+rVV10 is usually too narrow, so it needn't be nearer the real one than the gap without."], "caution": "Some of these results are doubtful; see the notes after them.", "values": {"host_band_gap_eV": 0.4, "stable_charges": [0, -1], "transition_levels": [{"charges": "0/-1", "above_valence_band_eV": 0.0, "below_conduction_band_eV": 0.4, "kind": "shallow acceptor"}], "formation_energy_with_fermi_level_at_valence_band_top_eV": {"+1": 1.08, "0": 1.04, "-1": 1.04}, "formation_energy_with_fermi_level_in_mid_gap_eV": 0.84, "growth_for_these_energies": {"favours_the_defect": "most", "chemical_potentials_from_elements_at_0_K_eV": {"F": -3.33, "Te": -0.14}, "in_equilibrium_with": ["the phases into which the crystal would decompose, in its place", "elemental Ge", "solid GeSbTe₃ (structure by analogy)", "solid GeSb₆Te₁₀ (structure by analogy)", "solid Ge₃F₈ from the Materials Project"]}}, "structure": {"cell": {"a": 4.223, "c": 42.779}, "sites": [["Ge", "3a", 0, 0, 0], ["Sb", "3a", 0, 0, 0.2422], ["Sb", "3a", 0, 0, 0.4816], ["Te", "3a", 0, 0, 0.1081], ["Te", "3a", 0, 0, 0.3663], ["Te", "3a", 0, 0, 0.6164], ["Te", "3a", 0, 0, 0.8624]], "relaxed_in": "r²SCAN+rVV10", "starting_structure": "a calculated one from the Materials Project"}, "ground_state": {"method": "r²SCAN+rVV10", "program": "our DFT code", "energy_above_hull_meV_per_atom": 17, "magnetic_order": "none"}, "notes_on_the_results": {"notes": ["Charges from +1 to −1 were calculated, in a supercell of 49 atoms whose images lie 11.2 Å apart. There, at one mean-value k-point, away from Γ, VASP relaxed 13 defect structures with PBEsol, and then, with r²SCAN+rVV10, the best at each charge that the defect held. A relaxation stops, often at its first step in the second functional, once it is predicted to gain under 4 meV more in the first or 8 meV in the second, and that gain is counted. One that runs out of steps may have up to 50 meV left. The size correction (after Kumagai and Oba) uses a static permittivity of 23 to 141 by axis, from our DFT code's perturbation theory with r²SCAN. That functional gives this crystal a direct gap of only 0.33 eV, so the permittivity is a rough one, from a coarse k-mesh that avoids the points of high symmetry. Of three sites it is on the one that is lowest at a charge of +1, by 0.04 and 0.27 eV in PBEsol. Its other charges were started only there, and on another site its levels may differ. Of the four sites that Te has, only three were calculated.", "Aligned by the mean electrostatic potential, HSE06's valence-band top lies 0.06 eV below r²SCAN+rVV10's, and its conduction-band bottom 0.08 eV above r²SCAN+rVV10's, whose gap is 0.26 eV with the supercell's settings. Spin–orbit coupling is left out, and may narrow that gap by up to a few tenths of an eV. Unless it is said below, a deep level stays put while those edges move, so its depth changes by that edge's shift.", "The level (0/−1) is shallow: no deeper state of its hole was found by a search that began in PBEsol, and a hydrogen-like model with a calculated band mass of 0.25 free-electron masses binds it by under 0.01 eV. No positive state was found to be stable in the gap (though the crossing (+1/−1) lies only 0.02 eV inside the valence band).", "At a charge of −1, it has 2 Sb at 2.00 to 3.04 Å, where Te had 3 Sb at 2.98 Å (of which 1 Sb is now 3.19 Å away), and lies 1.0 Å off the site.", "At a charge of +1 it or the atoms near it can rearrange, but the best such structure that was found misses being stable by 0.04 eV where it comes nearest: it has 3 Sb at 2.05 to 3.00 Å, where Te had 3 Sb at 2.98 Å, and lies 1.0 Å off the site.", "These energies put the crystal 17 meV per atom above its competing phases of other formulas, which is within the functional's error, so it is taken as level with them, which narrows the chemical potentials' range or fixes them.", "The remaining notes are on the crystal's structure and ground state.", "The crystal's relaxation moved far from the starting structure.", "Another structure of this formula, one from Alexandria in space group R-3m, lies 9 meV per atom below the crystal."]}, "run_times": {"this_property": ["Our DFT code, r²SCAN single point, 2 runs (7 atoms): 5 s (49 k-points) and 11 s (196 k-points) on 4 vCPUs (AMD EPYC).", "Our DFT code, r²SCAN single point with band energies, 7 runs (7 atoms): from 9 s (100 k-points, bands at 4 k-points) to 18 s (121 k-points, bands at 88 k-points) on 4 vCPUs (AMD EPYC), summing to 84 s.", "Our DFT code, HSE06 single point with band energies, 2 runs (7 atoms, 100 k-points): 30 min (bands at 3 k-points) and 34 min (bands at 5 k-points) on 16 vCPUs (AMD EPYC).", "Our DFT code, r²SCAN DFPT permittivity and Born charges with their ground state (7 atoms, 49 k-points): 7.0 min on 4 vCPUs (AMD EPYC).", "Our DFT code, r²SCAN DFPT Γ-point phonons with their ground state (7 atoms, 49 k-points): 7.3 min on 16 vCPUs (AMD EPYC).", "pydefect, finite-size charge corrections, 12 runs: 2 to 3 s each on 4 vCPUs, summing to 33 s.", "Its runs, timed or not, include those on the perfect crystal, and any on an element, but not those behind its hull of competing phases."]}}